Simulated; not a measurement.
{"formula": "MgIrNbO6", "space_group": "P4_2nm", "property": "relaxed structure and formation energy", "method": {"name": "r²SCAN", "program": "Our DFT code, and our DFT code for spin–orbit coupling, in r²SCAN's locally collinear form", "known_error": "On oxides and halides in our tests, it missed measured formation enthalpies by 0.07 eV per atom and volumes by 1% on average. Its competing phases and elements may have used any of our builds. Put on one zero, their energies agreed within 0.13 meV per atom in nine of ten, but about one magnetic run in fifty ended in another state."}, "notes": ["A learned potential took the relaxation's first steps, and DFT finished it. No distortion of lower symmetry was looked for, except any that an order of spins or orbitals brings, so the crystal may be unstable against one.", "The values with spin–orbit coupling rest on a further run, with no atom moved and the spins started along c. All the others leave it out. In our tests on six compounds, our DFT code and VASP differed by 0.01 eV per atom on average in the coupling's effect on the formation energy.", "The hull is built from a list of measured and predicted phases of these elements, in the same method. Most of those were relaxed by a learned potential and then loosely by DFT, which in a few left the potential's cell as it was.", "In our tests the cohesive energies of 22 transition metals missed by 0.4 eV per atom on average, and a compound carries its elements' errors in proportion.", "A label such as O1 counts that element's sites, in the structure's order.", "The formation energy is relative to hcp Mg, fcc Ir, bcc Nb and O₂ molecules.", "Our list of phases has no other structure of this formula, so none was compared.", "Its gap is called direct or indirect in the zone of the magnetic cell, which is twice as large as the crystal's primitive cell and folds its bands.", "The magnetic orders were compared without spin–orbit coupling, which is strong on Ir, and can change which is lowest.", "r²SCAN can choose the wrong magnetic order, or give one to a crystal that really has none."], "caution": "Some of these results are doubtful; see the notes after them.", "values": {"formation_energy_eV_per_atom": -2.085, "energy_above_hull_meV_per_atom": 86, "cohesive_energy_eV_per_atom": 5.68, "band_gap_eV": 0.37, "gap_is_direct": true, "least_direct_gap_eV": 0.37, "density_g_per_cm3": 6.74, "volume_Å3_per_atom": 11.11, "magnetic_order": "antiferromagnetic", "kind_of_order_is_decided_in_this_method": true, "net_moment_μB_per_formula_unit": 0.0, "formation_energy_with_spin_orbit_eV_per_atom": -2.103, "band_gap_with_spin_orbit_eV": 0.39, "dimensions_of_bonding": 3, "is_polar": true, "nearest_neighbours_Å": {"Ir–O": 1.92, "Nb–O": 1.97, "Mg–O": 2.04}, "neighbours": {"Mg": "6 O (2 at 2.04, 2 at 2.07 and 2 at 2.13 Å) [MgO₆ octahedron, angles 78 to 101°]", "Ir": "6 O (2 at 1.92, 2 at 1.96 and 2 at 1.99 Å) [IrO₆ octahedron, angles 78 to 99°]", "Nb": "6 O (2 at 1.97, 2 at 1.98 and 2 at 2.02 Å) [NbO₆ octahedron, angles 78 to 98°]", "O1": "1 Nb at 1.97 Å, 1 Ir at 1.99 Å and 1 Mg at 2.04 Å", "O2": "1 Ir at 1.96 Å, 1 Nb at 1.98 Å and 1 Mg at 2.07 Å", "O3": "1 Ir at 1.92 Å, 1 Nb at 2.02 Å and 1 Mg at 2.13 Å"}, "shortest_distances_of_other_pairs_Å": {"Mg–Ir": 3.07, "Ir–Nb": 3.08, "Mg–Nb": 3.11}, "lowest_mixture_of_other_formulas": [{"formula": "MgIr2O6", "space_group": "P4_2/mnm", "share_of_atoms": 0.5, "formation_energy_eV_per_atom": -1.348, "structure_is_by_analogy": true}, {"formula": "MgNb2O6", "space_group": "Pbcn", "share_of_atoms": 0.5, "formation_energy_eV_per_atom": -2.993, "structure_is_from": "the Materials Project"}], "energy_above_that_mixture_meV_per_atom": 86}, "structure": {"cell": {"a": 4.646, "c": 9.26}, "sites": [["Mg", "2a", 0, 0, 0], ["Ir", "2a", 0, 0, 0.3314], ["Nb", "2a", 0, 0, 0.6641], ["O", "4c", 0.1899, 0.1899, 0.4991], ["O", "4c", 0.1993, 0.1993, 0.1736], ["O", "4c", 0.2085, 0.2085, 0.8244]], "relaxed_in": "r²SCAN", "before_relaxation": {"source": "a calculated one from the Alexandria database", "space_group": "P4_2nm", "cell": {"a": 4.734, "c": 9.285}, "sites": [["Mg", "2a", 0, 0, 0], ["Ir", "2a", 0, 0, 0.3305], ["Nb", "2a", 0, 0, 0.6659], ["O", "4c", 0.1909, 0.1909, 0.4967], ["O", "4c", 0.1998, 0.1998, 0.1757], ["O", "4c", 0.2086, 0.2086, 0.823]]}}, "notes_on_the_results": {"notes": ["Through its 6 O, Mg shares edges with 1 Ir and 1 Nb, and corners with 4 Ir and 4 Nb. Through its 6 O, Ir shares edges with 1 Mg and 1 Nb, and corners with 4 Mg and 4 Nb. Through its 6 O, Nb shares edges with 1 Mg and 1 Ir, and corners with 4 Mg and 4 Ir.", "Spin–orbit coupling changes the gap by at most a third, and on average narrows the direct gaps by under a third of the least one, so the bands are taken not to be inverted by it.", "Without a U, the gap in r²SCAN of a compound with moments on an open d shell can be several times too narrow.", "By the formula's charges, its Ir has four 5d electrons, and in an octahedron spin–orbit coupling usually leaves such an ion with no moment (J = 0). So the real crystal may well have no moments on Ir, and no order of them. In our tests K₂OsBr₆ and Ba₂YIrO₆ kept their moments even with the coupling, though both are really non-magnetic (Warzanowski et al., doi:10.1103/PhysRevB.108.125120, 2023; and Hammerath et al., arXiv:1707.06027, 2017).", "The two runs' gaps are 0.39 eV with the coupling and 0.39 eV without it. The gap with the coupling is given as it stands, so its difference from the ground state's own gap includes the change of PAW data.", "With spin–orbit coupling, Ir's spin density can point many ways within each atom, and r²SCAN has no unique form for that. The run with it takes the locally collinear form, which follows the spin's direction at each point. The gap and Ir's spin can depend strongly on that choice, and on the code. The projected form, which is our DFT code's default and takes only the spin along one axis, tends to give narrower gaps, and the multicollinear form wider ones. None is known to be the most accurate. We haven't tested this form's energies or densities of states against another code."]}, "run_times": {"relaxation_and_ground_state": ["The learned potential PET-MAD, first guess at the structure, which DFT may not use (18 atoms): 16 s on 4 vCPUs (AMD EPYC).", "Our DFT code, r²SCAN single point, 7 runs: from 8 s (18 atoms, 64 k-points, light settings) to 29 s (18 atoms, 192 k-points, spin-polarised) on 4 vCPUs (AMD EPYC), summing to 2.2 min.", "Our DFT code, r²SCAN single point, 6 runs (spin-polarised): from 14 s (18 atoms, 256 k-points) to 25 s (36 atoms, 100 k-points) on 16 vCPUs (AMD EPYC), summing to 1.7 min.", "Our DFT code, r²SCAN relaxation, 3 runs (spin-polarised): from 17 s (36 atoms, 75 k-points, 6 steps) to 23 s (18 atoms, 192 k-points, 7 steps) on 16 vCPUs (AMD EPYC), summing to 59 s.", "Our DFT code, r²SCAN single point with band energies, 3 runs (36 atoms, 100 k-points, spin-polarised): from 24 s (bands at 12 k-points) to 36 s (bands at 35 k-points) on 16 vCPUs (AMD EPYC), summing to 92 s.", "Our DFT code, r²SCAN single point with band energies (36 atoms, 32 k-points, bands at 13 k-points, spin-polarised): 31 s on 16 vCPUs (Intel Xeon).", "Our DFT code, r²SCAN+SOC single point with band energies (36 atoms, 32 k-points, bands at 13 k-points, with a search for the band edges over many further k-points): 2.8 min on 16 vCPUs (Intel Xeon).", "Together these used 2.2 vCPU-hours."]}}